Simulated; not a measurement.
{"material": "P-6m2 MoC(10-10) on Fd-3m LaRh₂(111)", "family": "joints between two conductors", "design": {"substrate": "LaRh2", "film": "MoC", "fit": 1}, "method": "One abrupt interface between two stoichiometric slabs in vacuum, at 0 K, with the film strained to the substrate. Indices are on the axes of each space group's standard setting. Each crystal was relaxed beforehand in r²SCAN+rVV10 in VASP. The learned potential PET-MAD ranked its faces and endings, and with D3 chose the arrangement, and but for magnetic metals and some other magnets set the film's thinning and inner displacements and each slab's far face, which DFT holds as they are. r²SCAN+rVV10 in our DFT code (PAW, 480 eV, dipole correction) relaxed up to 6 Å on each side of the interface, and the same atoms of each slab alone, for up to three pairs of endings. The values are those of the pair with the highest work of separation less the cost of its two cuts, which is the potential's less what the bare slabs gain in DFT.", "check_against_measurements": {"summary": "The works were compared with published values for 30 pairs. The 6 pairs of solid elements, whose values rest on estimated surface energies, were 0.27 J/m² off (root mean square), but the 24 of a metal on a carbide, nitride or boride, mostly measured as liquid drops and then raised by 28% (the median by which the solid metals' calculated surface energies exceed their liquids' measured surface tensions), were 1.3 J/m² too high on average, and their differences hardly beat predicting none (1.15 against 1.26 J/m²). The work functions of 41 faces, nearly all of elements, were 0.31 eV off, and 0.11 eV too low on average. Works between other compounds, and the distance, are unchecked. About a fifth of the library was added after this comparison: most of its magnets, ordered alloys and semimetals, every crystal of over 24 atoms, and those with Pr, Nd or a noble gas.", "properties": {"work of separation": {"bar": "missed, with an error in a change of 1.18 J/m², against a bar of 0.45 and 1.44 for predicting no change", "least_change_taken_as_resolved": "1.45 J/m²"}, "contact potential": {"bar": "missed, with an error in a change of 0.41 eV, against a bar of 0.30 and 0.82 for predicting no change", "least_change_taken_as_resolved": "0.45 eV"}}}, "warnings": ["Nothing tests how far the two crystals would react in time, or whether this interface could be grown. Other faces, endings or oxygen contents can give very different values."], "substrate": {"formula": "LaRh2", "space_group": "Fd-3m", "lattice_lengths_A": [7.628, 7.628, 7.628], "face": "(111)", "cells_in_the_ending": 1, "outer_planes_before_relaxing": "Rh, La at 0.6 Å, Rh₃ at 2.2 Å", "on_the_relaxed_bare_face": "each element's outermost atom lies at a depth of 0.0 Å for Rh and 0.3 Å for La", "bare_work_function_eV": 3.06}, "film": {"formula": "MoC", "space_group": "P-6m2", "lattice_lengths_A": [2.909, 2.909, 2.82], "face": "(10-10)", "cells_in_the_ending": 1, "outer_planes_before_relaxing": "C, Mo at 0.8 Å, C at 2.5 Å", "on_the_relaxed_bare_face": "each element's outermost atom lies at a depth of 0.0 Å for C and 0.7 Å for Mo", "note": "The lattice lengths are the unstrained crystal's, and the bare levels the strained film's.", "bare_work_function_eV": 5.65}, "fit": "10 cells of MoC(10-10) on 3 of LaRh₂(111), with [0001] along [10-1], in 75.6 Å² and 154 atoms; the film is strained by −3.6% and −4.3% in the plane and +2.1% along its normal", "values": {"work_of_separation_J_per_m2": 3.7, "shortest_distance_across_A": 2.03, "contact_potential_eV": 2.58}, "standard_errors": {}, "definitions": {"work_of_separation_J_per_m2": "The energy to part the interface into two relaxed slabs, with the film still strained.", "shortest_distance_across_A": "The shortest distance between an atom of the substrate and one of the film.", "contact_potential_eV": "The film's work function less the substrate's, on the bare faces that join."}, "search": ["the learned potential PET-MAD, with D3's dispersion, relaxed 32 placings of 2 pairs of endings, and has a work of separation of 3.96 J/m² for this one", "LaRh₂ ends, before relaxing and in one cell of its face, in Rh, La at 0.6 Å, Rh₃ at 2.2 Å", "MoC ends, before relaxing and in one cell of its face, in C, Mo at 0.8 Å, C at 2.5 Å"], "other_endings": ["in the same DFT with LaRh₂ ending in La, Rh₃ at 1.7 Å, which ranks 1.59 J/m² behind: contact potential +3.53 eV and work of separation 2.12 J/m², with a bare work function of 2.12 eV for LaRh₂ and C–La nearest across (its joined cell's furthest atom, of C, moved 0.14 Å)"], "bonding": "shortest distance across 2.03 Å (C–Rh, the film's atom first); contacts within 1.17 times their covalent radii and 0.7 Å of both atoms' shortest: C–Rh 7.9 per nm² at 2.03–2.10 Å, C–La 6.6 per nm² at 2.44–3.11 Å, Mo–Rh 2.6 per nm² at 2.73–2.76 Å, Mo–La 2.6 per nm² at 3.01–3.08 Å", "structure": {"cell_A": [[5.394, 0.0, 0.0], [-2.697, 14.014, 0.0], [0.0, 0.0, 38.4]], "symbols": "La Rh Rh Rh La Rh La Rh Rh Rh La Rh La Rh Rh Rh La Rh La Rh Rh Rh La Rh La Rh Rh Rh La Rh La Rh Rh Rh La Rh La Rh Rh Rh La Rh La Rh Rh Rh La Rh La Rh Rh Rh La Rh Mo C Mo C Mo C Mo C Mo C Mo C Mo C Mo C Mo C Mo C Mo C Mo C Mo C Mo C Mo C Mo C Mo C Mo C Mo C Mo C Mo C Mo C Mo C Mo C Mo C Mo C Mo C Mo C Mo C Mo C Mo C Mo C Mo C Mo C Mo C Mo C Mo C Mo C Mo C Mo C Mo C Mo C Mo C Mo C Mo C Mo C Mo C Mo C Mo C Mo C", "substrate_atoms": 54, "positions_from_the_learned_potential_A": [[0.01, 3.12, 6.62], [4.07, 0.77, 8.07], [1.34, 0.76, 8.06], [2.7, 3.14, 8.07], [-0.0, 3.11, 9.81], [2.7, 1.55, 10.19], [2.69, 14.01, 10.81], [1.35, 2.34, 12.45], [4.05, 2.34, 12.45], [2.7, -0.0, 12.45], [2.68, 14.01, 14.12], [-0.08, 3.12, 14.62], [2.64, 1.53, 15.28], [3.88, 3.89, 16.76], [1.2, 3.96, 16.79], [0.05, 1.59, 16.8], [3.0, 1.8, 18.67], [1.98, 4.8, 19.1], [2.71, 7.79, 6.62], [1.38, 5.44, 8.07], [4.03, 5.43, 8.06], [0.01, 7.81, 8.07], [2.7, 7.78, 9.81], [0.0, 6.22, 10.19], [2.69, 4.67, 10.81], [-1.35, 7.01, 12.45], [1.35, 7.01, 12.45], [0.0, 4.67, 12.45], [2.67, 4.67, 14.1], [2.74, 7.81, 14.63], [-0.01, 6.26, 15.24], [1.4, 8.6, 16.81], [-1.31, 8.61, 16.82], [2.56, 6.24, 16.81], [-0.49, 6.22, 18.55], [0.32, 9.13, 19.11], [0.01, 12.46, 6.62], [-1.32, 10.11, 8.07], [1.34, 10.1, 8.06], [2.7, 12.48, 8.07], [-0.0, 12.45, 9.81], [2.7, 10.9, 10.19], [-0.0, 9.34, 10.81], [1.35, 11.68, 12.45], [-1.35, 11.68, 12.45], [2.7, 9.34, 12.45], [0.04, 9.38, 14.12], [0.05, 12.45, 14.69], [2.75, 10.92, 15.3], [-1.24, 13.3, 16.9], [1.46, 13.25, 16.87], [0.09, 10.91, 16.93], [2.91, 11.05, 18.68], [0.35, 0.35, 19.09], [3.11, 4.79, 31.78], [1.76, 6.19, 30.98], [3.11, 6.19, 29.29], [1.76, 7.6, 28.41], [3.11, 4.79, 26.72], [1.76, 6.19, 25.84], [3.11, 6.19, 24.14], [1.76, 7.59, 23.24], [3.11, 7.59, 21.49], [1.77, 6.14, 20.69], [3.11, 1.99, 31.78], [1.76, 3.39, 30.98], [3.11, 3.39, 29.29], [1.76, 4.79, 28.41], [3.11, 1.99, 26.72], [1.76, 3.39, 25.84], [3.11, 3.39, 24.15], [1.75, 4.79, 23.28], [3.13, 4.78, 21.6], [1.8, 3.42, 20.69], [0.41, 13.2, 31.78], [1.76, 0.59, 30.98], [3.11, 0.59, 29.29], [1.76, 1.99, 28.41], [0.41, 13.2, 26.72], [1.76, 0.59, 25.84], [3.1, 0.59, 24.15], [1.75, 1.99, 23.26], [3.11, 1.99, 21.6], [1.7, 0.56, 20.68], [0.41, 10.4, 31.78], [-0.94, 11.8, 30.98], [0.41, 11.8, 29.29], [-0.94, 13.2, 28.41], [0.41, 10.4, 26.72], [-0.94, 11.8, 25.84], [0.4, 11.8, 24.15], [-0.94, 13.21, 23.26], [0.39, 13.19, 21.51], [-0.98, 11.78, 20.87], [0.41, 7.59, 31.78], [-0.94, 8.99, 30.98], [0.41, 9.0, 29.29], [-0.94, 10.4, 28.41], [0.41, 7.6, 26.72], [-0.94, 9.0, 25.84], [0.41, 8.99, 24.15], [-0.94, 10.39, 23.3], [0.4, 10.41, 21.58], [-0.92, 9.0, 20.73], [0.41, 4.79, 31.78], [-0.94, 6.19, 30.98], [0.41, 6.19, 29.29], [-0.94, 7.6, 28.41], [0.41, 4.79, 26.72], [-0.94, 6.19, 25.84], [0.41, 6.2, 24.14], [-0.94, 7.6, 23.25], [0.42, 7.59, 21.54], [-0.93, 6.19, 20.92], [0.41, 1.99, 31.78], [4.45, 3.39, 30.98], [0.41, 3.39, 29.29], [4.45, 4.79, 28.41], [0.41, 1.99, 26.72], [4.45, 3.39, 25.84], [0.41, 3.39, 24.15], [4.47, 4.78, 23.3], [0.42, 4.77, 21.56], [4.44, 3.38, 20.82], [-2.29, 13.2, 31.78], [4.45, 0.59, 30.98], [0.41, 0.59, 29.29], [4.45, 1.99, 28.41], [-2.29, 13.2, 26.72], [4.45, 0.59, 25.84], [0.41, 0.59, 24.15], [4.47, 1.99, 23.27], [0.41, 2.0, 21.49], [4.47, 0.57, 20.72], [3.11, 10.4, 31.78], [1.76, 11.8, 30.98], [3.11, 11.8, 29.29], [1.76, 13.2, 28.41], [3.11, 10.4, 26.72], [1.76, 11.8, 25.84], [3.1, 11.8, 24.15], [1.74, 13.21, 23.27], [-2.3, 13.18, 21.59], [1.75, 11.79, 20.89], [3.11, 7.59, 31.78], [1.76, 8.99, 30.98], [3.11, 9.0, 29.29], [1.76, 10.4, 28.41], [3.11, 7.6, 26.72], [1.76, 9.0, 25.84], [3.1, 8.99, 24.15], [1.74, 10.39, 23.3], [3.09, 10.38, 21.63], [1.7, 9.03, 20.66]], "relaxed_positions_A": [[0.01, 3.12, 6.62], [4.07, 0.77, 8.07], [1.34, 0.76, 8.06], [2.7, 3.14, 8.07], [-0.0, 3.11, 9.81], [2.7, 1.55, 10.19], [2.69, 14.01, 10.81], [1.35, 2.34, 12.45], [4.05, 2.34, 12.45], [2.7, 0.0, 12.45], [2.68, 14.0, 14.14], [-0.07, 3.11, 14.61], [2.65, 1.53, 15.23], [3.9, 3.9, 16.78], [1.2, 3.97, 16.76], [0.05, 1.61, 16.79], [2.98, 1.75, 18.58], [2.03, 4.8, 19.08], [2.71, 7.79, 6.62], [1.38, 5.44, 8.07], [4.03, 5.43, 8.06], [0.01, 7.81, 8.07], [2.7, 7.78, 9.81], [0.0, 6.22, 10.19], [2.69, 4.67, 10.81], [-1.35, 7.01, 12.45], [1.35, 7.01, 12.45], [0.0, 4.67, 12.45], [2.68, 4.67, 14.12], [2.73, 7.83, 14.62], [-0.0, 6.26, 15.22], [1.39, 8.61, 16.77], [-1.33, 8.61, 16.83], [2.58, 6.27, 16.82], [-0.41, 6.24, 18.51], [0.29, 9.14, 19.08], [0.01, 12.46, 6.62], [-1.32, 10.11, 8.07], [1.34, 10.1, 8.06], [2.7, 12.48, 8.07], [-0.0, 12.45, 9.81], [2.7, 10.9, 10.19], [-0.0, 9.34, 10.81], [1.35, 11.68, 12.45], [-1.35, 11.68, 12.45], [2.7, 9.34, 12.45], [0.02, 9.38, 14.14], [0.05, 12.45, 14.68], [2.74, 10.93, 15.29], [-1.23, 13.3, 16.89], [1.45, 13.25, 16.88], [0.07, 10.93, 16.94], [2.86, 11.08, 18.62], [0.35, 0.31, 19.06], [3.11, 4.78, 31.76], [1.76, 6.18, 30.96], [3.11, 6.18, 29.27], [1.76, 7.58, 28.39], [3.11, 4.78, 26.7], [1.76, 6.18, 25.82], [3.11, 6.18, 24.12], [1.77, 7.58, 23.21], [3.11, 7.59, 21.48], [1.77, 6.12, 20.66], [3.11, 1.97, 31.76], [1.76, 3.37, 30.96], [3.11, 3.38, 29.27], [1.76, 4.78, 28.39], [3.11, 1.97, 26.7], [1.76, 3.38, 25.82], [3.11, 3.37, 24.13], [1.76, 4.77, 23.25], [3.12, 4.77, 21.59], [1.79, 3.42, 20.65], [0.41, 13.18, 31.76], [1.76, 0.57, 30.96], [3.11, 0.57, 29.27], [1.76, 1.98, 28.39], [0.41, 13.19, 26.7], [1.76, 0.57, 25.82], [3.11, 0.58, 24.12], [1.75, 1.98, 23.23], [3.11, 1.98, 21.57], [1.7, 0.55, 20.64], [0.41, 10.38, 31.76], [-0.94, 11.78, 30.96], [0.41, 11.78, 29.27], [-0.94, 13.19, 28.39], [0.41, 10.38, 26.7], [-0.94, 11.78, 25.82], [0.41, 11.79, 24.13], [-0.93, 13.19, 23.24], [0.4, 13.18, 21.5], [-0.98, 11.75, 20.85], [0.41, 7.58, 31.76], [-0.94, 8.98, 30.96], [0.41, 8.98, 29.27], [-0.94, 10.38, 28.39], [0.41, 7.58, 26.7], [-0.94, 8.98, 25.82], [0.41, 8.98, 24.13], [-0.94, 10.38, 23.28], [0.41, 10.39, 21.57], [-0.92, 8.99, 20.72], [0.41, 4.78, 31.76], [-0.94, 6.18, 30.96], [0.41, 6.18, 29.27], [-0.94, 7.58, 28.39], [0.41, 4.78, 26.7], [-0.94, 6.18, 25.82], [0.42, 6.18, 24.12], [-0.93, 7.58, 23.23], [0.42, 7.59, 21.53], [-0.95, 6.2, 20.89], [0.41, 1.97, 31.76], [4.46, 3.37, 30.96], [0.41, 3.38, 29.27], [4.46, 4.78, 28.39], [0.41, 1.97, 26.7], [4.46, 3.38, 25.82], [0.42, 3.38, 24.13], [4.47, 4.78, 23.28], [0.42, 4.76, 21.55], [4.42, 3.36, 20.82], [-2.28, 13.18, 31.76], [4.46, 0.57, 30.96], [0.41, 0.57, 29.27], [4.46, 1.98, 28.39], [-2.28, 13.19, 26.7], [4.46, 0.57, 25.82], [0.41, 0.58, 24.12], [4.46, 1.98, 23.24], [0.41, 1.98, 21.49], [4.48, 0.57, 20.69], [3.11, 10.38, 31.76], [1.76, 11.78, 30.96], [3.11, 11.78, 29.27], [1.76, 13.19, 28.39], [3.11, 10.38, 26.7], [1.76, 11.78, 25.82], [3.11, 11.79, 24.14], [1.75, 13.19, 23.24], [-2.29, 13.18, 21.57], [1.76, 11.78, 20.86], [3.11, 7.58, 31.76], [1.76, 8.98, 30.96], [3.11, 8.98, 29.27], [1.76, 10.38, 28.39], [3.11, 7.58, 26.7], [1.76, 8.98, 25.82], [3.11, 8.97, 24.13], [1.75, 10.38, 23.27], [3.1, 10.37, 21.62], [1.71, 9.02, 20.62]], "largest_force_eV_per_A": 0.033}, "run_times": ["structure search with the learned potential PET-MAD and D3 (154 atoms): 211 s on 16 vCPUs (AMD EPYC).", "r²SCAN+rVV10 relaxation of a slab in our DFT code, 3 runs (54 to 154 atoms): 413 to 2,053 s each on 16 vCPUs (AMD EPYC).", "r²SCAN+rVV10 single point of a slab in our DFT code, 3 runs (54 to 154 atoms): 159 to 2,704 s each on 16 vCPUs (AMD EPYC, Intel Xeon).", "r²SCAN+rVV10 relaxation of a slab in our DFT code, 2 runs (100 to 154 atoms): 134 to 702 s each on 16 vCPUs (AMD EPYC, Intel Xeon).", "r²SCAN+rVV10 single point of a slab in our DFT code, 2 runs (100 to 154 atoms): 67 to 340 s each on 16 vCPUs (AMD EPYC, Intel Xeon)."]}